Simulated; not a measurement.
{"title": "The residual resistivity of Ir (fcc) with Ti on sites of Ir, 12.0 for each 100 of all its sites", "composition, at.%": {"Ir": 88.0, "Ti": 12.0}, "the perfect crystal": "Ir (fcc), Fm-3m (225)", "series": ["The residual resistivity of Ir (fcc) with Ti on sites of Ir", "The residual resistivity of Ir (fcc) with defects, about 12 for each 100 of all the crystal's sites", "The residual resistivity of metals with Ti on sites of the host, about 12 for each 100 of all the crystal's sites"], "method": "The Kubo–Greenwood formula, summed by our own script on the levels and velocities of plane-wave PAW DFT in VASP 6.6.1, in r²SCAN, PBEsol and LDA, all on structures that PBEsol relaxed at 400 eV on 2×2×2 k-points. Each method has one self-consistent run on each cell, on 8 other inequivalent k-points, at 400 eV, with a Gaussian smearing of 0.1 eV and the PBE PAW datasets Ti_pv and Ir. The runs have no spin, and no moments were tried. A periodic cell conducts perfectly by itself, so each one's conductivity, as a mean over directions, was summed with an added scattering rate η of 0.1 to 0.5 eV (a Lorentzian's half width), and fitted to 1/(ρ + aη) + cη. The result is the cells' mean ρ, and the extrapolation is our own. The atoms are at rest, so it leaves out phonons, as well as grain boundaries, surfaces, spin–orbit coupling and localisation beyond the cell.", "structures found by": "Three supercells of different shapes each had 208 Ir sites. In each, 25 random Ir atoms were replaced by Ti. Each cell was shaken and relaxed on the learned potential PET-MAD, and PBEsol then relaxed its atoms and its cell. The disorder is frozen in, and wasn't annealed. We didn't calculate whether the crystal would hold so much, or would hold it in this form, so a real film may instead have other defects, clusters or a second phase.", "our tests": "We compared about 680 of our results with about 3 defects for each 100 sites, in PBEsol, with the dilute limit by another method and program, which they needn't match exactly. In hosts with ample carriers, about 530 defects with no spin gave a median of 0.99 times that limit, with four fifths between 0.78 and 1.22 times, and all between 0.3 and 2.5. Another 70 weak scatterers, whose limit is under 5 µΩ·cm, gave 0.8 to 2.3 times, and 34 that were run with spin 0.2 to 1.9. In semimetals and other hosts with few carriers, 46 gave 0.1 to 3.3 times. That leaves out the cases that we call unresolved and ten whose guests lay in another place, and no larger amount was compared. The functionals share these errors, so their spread is no bound on them.", "lab check": "This method narrowly passed its lab check on crystals. r²SCAN (or PBEsol, for three with moments) was off by a factor of 1.32 on average, where our limit for passing is 1.35, against the measured residual resistivities of 21 crystals with 2 to 26% of vacancies or solutes. It gave 0.6 to 1.3 times the measured value, but 3.5 times for one nitride whose perfect crystal is unstable. It put in the right order all ten pairs that differ only in amount, and whose measured values differ by over 20%. None had interstitials or exchanged atoms, and none was of NiAl, TiN, Ru, Mo, Rh or Ir.", "doubts": ["Spin–orbit coupling, which these values lack, raised the resistivity of a lone defect of their sort by 22% in our other runs."], "results": {"r²SCAN": {"the residual resistivity, in µΩ·cm": 39.6, "the same from each cell alone, µΩ·cm": [38.9, 41.2, 38.7], "the same from η of 0.2 to 0.6 eV, µΩ·cm": 40.5, "the same for the perfect crystal, which should give zero, µΩ·cm": 0.1, "states at the Fermi level, per eV and atom": 0.78, "the perfect crystal's states there": 0.81}, "PBEsol": {"the residual resistivity, in µΩ·cm": 38.5, "the same from each cell alone, µΩ·cm": [38.3, 39.6, 37.5], "the same from η of 0.2 to 0.6 eV, µΩ·cm": 39.3, "the same for the perfect crystal, which should give zero, µΩ·cm": 0.1, "states at the Fermi level, per eV and atom": 0.83, "the perfect crystal's states there": 0.84}, "LDA": {"the residual resistivity, in µΩ·cm": 38.0, "the same from each cell alone, µΩ·cm": [37.4, 39.6, 37.1], "the same from η of 0.2 to 0.6 eV, µΩ·cm": 38.8, "the same for the perfect crystal, which should give zero, µΩ·cm": 0.1, "states at the Fermi level, per eV and atom": 0.83, "the perfect crystal's states there": 0.84}}, "the methods' range, as % of their mean": 4, "the resistivity over the number of defects for each 100 of all the sites, µΩ·cm": {"r²SCAN": 3.3, "PBEsol": 3.2, "LDA": 3.2}, "each element's rough share of the states at the Fermi level within the atoms' spheres, in r²SCAN, %": {"Ir": 92, "Ti": 8}, "the relaxed cells, in PBEsol": {"density, g/cm³": 20.5, "the perfect crystal's density, g/cm³": 22.6, "swelling over the perfect crystal with as many sites, % by volume (unsure by 0.5 points or more)": 0.4, "the largest principal strain of any cell against the perfect crystal, at equal volumes, % (unsure by up to 2 points)": 0.1, "rms move of the atoms from their sites, Å": 0.04, "shortest and typical distance from an atom of the first element to the nearest of the second, Å": {"Ti–Ti": [2.74, 2.86], "Ti–Ir": [2.59, 2.64], "Ir–Ir": [2.63, 2.68]}}, "the first cell": {"vectors, Å": [[3.841, -9.609, 9.594], [3.836, -7.689, -11.512], [13.429, 5.763, 0.003]], "atoms, Å": [["Ti", 15.37, -13.5, -1.97], ["Ti", 19.16, -9.63, -1.91], ["Ti", 15.35, -11.43, 0.0], ["Ti", 7.72, -5.81, -9.59], ["Ti", 5.75, -9.62, -7.82], ["Ti", 11.52, -3.91, -7.66], ["Ti", 5.76, -11.56, -5.7], ["Ti", 15.34, -5.77, -1.92], ["Ti", 9.56, -13.39, 0.03], ["Ti", 5.74, -7.74, -5.78], ["Ti", 7.69, -9.61, -1.92], ["Ti", 13.44, -9.63, 3.84], ["Ti", 5.76, -5.77, -3.85], ["Ti", 9.62, -3.92, -1.96], ["Ti", 17.26, -3.84, 5.77], ["Ti", 1.93, -3.85, -5.77], ["Ti", 5.71, -3.86, -1.88], ["Ti", 7.59, -1.85, -1.96], ["Ti", 9.66, 0.08, -1.97], ["Ti", 3.84, -7.68, 0.02], ["Ti", 9.65, -1.93, 0.13], ["Ti", 9.52, -7.74, 5.75], ["Ti", 11.51, -5.77, 5.81], ["Ti", 13.5, -3.79, 5.78], ["Ti", 11.48, 3.86, 0.01], ["Ir", 17.22, -3.85, -9.6], ["Ir", 17.29, -5.77, -7.66], ["Ir", 17.26, -7.67, -5.74], ["Ir", 15.36, -11.52, -3.84], ["Ir", 17.26, -9.61, -3.83], ["Ir", 19.18, -7.69, -3.84], ["Ir", 17.22, -11.53, -1.94], ["Ir", 11.5, -5.73, -9.59], ["Ir", 13.4, -3.83, -9.59], ["Ir", 15.3, -1.96, -9.64], ["Ir", 9.57, -9.6, -7.66], ["Ir", 11.51, -7.69, -7.69], ["Ir", 13.42, -5.75, -7.67], ["Ir", 15.36, -3.86, -7.65], ["Ir", 9.58, -11.54, -5.75], ["Ir", 11.51, -9.59, -5.78], ["Ir", 13.42, -7.68, -5.75], ["Ir", 15.35, -5.8, -5.76], ["Ir", 17.26, -3.84, -5.79], ["Ir", 9.61, -13.45, -3.81], ["Ir", 11.51, -11.51, -3.87], ["Ir", 13.44, -9.62, -3.84], ["Ir", 15.34, -7.67, -3.86], ["Ir", 17.28, -5.77, -3.84], ["Ir", 9.58, -15.33, -1.89], ["Ir", 11.49, -13.5, -1.87], ["Ir", 13.43, -11.52, -1.9], ["Ir", 15.36, -9.58, -1.89], ["Ir", 17.25, -7.68, -1.91], ["Ir", 17.3, -9.6, 0.0], ["Ir", 19.22, -7.68, -0.01], ["Ir", 5.74, -7.66, -9.59], ["Ir", 9.6, -3.83, -9.61], ["Ir", 7.65, -7.73, -7.65], ["Ir", 9.62, -5.76, -7.69], ["Ir", 13.41, -1.93, -7.7], ["Ir", 15.33, 0.04, -7.67], ["Ir", 7.65, -9.64, -5.75], ["Ir", 9.59, -7.69, -5.76], ["Ir", 11.51, -5.78, -5.75], ["Ir", 13.47, -3.87, -5.77], ["Ir", 15.36, -1.88, -5.76], ["Ir", 7.69, -11.53, -3.83], ["Ir", 9.59, -9.6, -3.83], ["Ir", 11.52, -7.7, -3.8], ["Ir", 13.43, -5.77, -3.82], ["Ir", 15.35, -3.86, -3.8], ["Ir", 7.68, -13.43, -1.91], ["Ir", 9.63, -11.52, -1.92], ["Ir", 11.48, -9.61, -1.91], ["Ir", 13.46, -7.71, -1.92], ["Ir", 17.27, -3.83, -1.92], ["Ir", 7.68, -15.39, 0.0], ["Ir", 11.53, -11.54, 0.0], ["Ir", 13.45, -9.6, 0.03], ["Ir", 15.33, -7.68, -0.01], ["Ir", 17.26, -5.77, -0.01], ["Ir", 13.42, -11.56, 1.92], ["Ir", 15.34, -9.63, 1.97], ["Ir", 17.28, -7.68, 1.91], ["Ir", 3.84, -7.7, -7.68], ["Ir", 5.77, -5.78, -7.68], ["Ir", 7.68, -3.87, -7.66], ["Ir", 7.65, -5.79, -5.78], ["Ir", 9.65, -3.83, -5.77], ["Ir", 11.53, -1.94, -5.76], ["Ir", 13.44, 0.01, -5.78], ["Ir", 5.74, -9.6, -3.84], ["Ir", 7.69, -7.68, -3.87], ["Ir", 9.58, -5.76, -3.84], ["Ir", 11.5, -3.83, -3.84], ["Ir", 13.43, -1.93, -3.87], ["Ir", 15.35, 0.0, -3.84], ["Ir", 5.76, -11.52, -1.91], ["Ir", 9.6, -7.71, -1.91], ["Ir", 11.52, -5.74, -1.92], ["Ir", 13.44, -3.88, -1.92], ["Ir", 15.33, -1.97, -1.89], ["Ir", 7.68, -11.55, -0.01], ["Ir", 9.56, -9.63, 0.0], ["Ir", 11.5, -7.67, 0.02], ["Ir", 13.43, -5.79, -0.01], ["Ir", 15.34, -3.85, 0.03], ["Ir", 7.67, -13.47, 1.94], ["Ir", 9.6, -11.54, 1.9], ["Ir", 11.54, -9.61, 1.94], ["Ir", 13.45, -7.7, 1.93], ["Ir", 15.37, -5.78, 1.91], ["Ir", 17.26, -3.84, 1.92], ["Ir", 15.35, -7.67, 3.87], ["Ir", 17.27, -5.77, 3.86], ["Ir", 3.85, -5.77, -5.74], ["Ir", 5.74, -3.88, -5.76], ["Ir", 7.67, -1.91, -5.72], ["Ir", 3.86, -7.68, -3.83], ["Ir", 7.64, -3.84, -3.84], ["Ir", 9.57, -1.95, -3.78], ["Ir", 11.52, -0.02, -3.84], ["Ir", 13.47, 1.92, -3.85], ["Ir", 5.75, -7.67, -1.92], ["Ir", 7.64, -5.78, -1.92], ["Ir", 11.45, -1.91, -1.89], ["Ir", 13.45, 0.0, -1.91], ["Ir", 5.72, -9.59, 0.0], ["Ir", 7.65, -7.69, -0.01], ["Ir", 9.6, -5.76, 0.01], ["Ir", 11.52, -3.85, 0.0], ["Ir", 13.42, -1.93, 0.0], ["Ir", 15.35, -0.06, -0.01], ["Ir", 5.77, -11.51, 1.95], ["Ir", 7.69, -9.61, 1.91], ["Ir", 9.59, -7.7, 1.95], ["Ir", 11.48, -5.76, 1.95], ["Ir", 13.42, -3.86, 1.94], ["Ir", 15.36, -1.92, 1.92], ["Ir", 7.65, -11.54, 3.83], ["Ir", 9.6, -9.56, 3.84], ["Ir", 11.5, -7.65, 3.83], ["Ir", 13.42, -5.74, 3.85], ["Ir", 15.34, -3.82, 3.84], ["Ir", 13.42, -7.71, 5.75], ["Ir", 15.36, -5.77, 5.75], ["Ir", 3.87, -3.84, -3.84], ["Ir", 5.77, -1.92, -3.83], ["Ir", 7.69, 0.0, -3.88], ["Ir", 3.84, -5.74, -1.94], ["Ir", 11.52, 1.92, -1.93], ["Ir", 13.44, 3.86, -1.91], ["Ir", 5.76, -5.79, -0.01], ["Ir", 7.74, -3.8, -0.06], ["Ir", 11.52, -0.01, 0.0], ["Ir", 13.43, 1.95, 0.01], ["Ir", 5.73, -7.7, 1.9], ["Ir", 7.67, -5.76, 1.92], ["Ir", 9.6, -3.82, 1.9], ["Ir", 11.53, -1.91, 1.91], ["Ir", 13.45, 0.02, 1.93], ["Ir", 5.74, -9.63, 3.83], ["Ir", 7.68, -7.69, 3.86], ["Ir", 9.62, -5.79, 3.9], ["Ir", 11.53, -3.86, 3.86], ["Ir", 13.44, -1.93, 3.9], ["Ir", 15.35, 0.01, 3.85], ["Ir", 5.74, -11.53, 5.76], ["Ir", 7.67, -9.61, 5.76], ["Ir", 15.36, -1.91, 5.77], ["Ir", 11.49, -7.72, 7.67], ["Ir", 13.45, -5.79, 7.69], ["Ir", 15.37, -3.84, 7.65], ["Ir", 1.92, -3.86, -1.91], ["Ir", 3.85, -1.95, -1.92], ["Ir", 5.72, 0.0, -1.91], ["Ir", 3.83, -3.85, 0.01], ["Ir", 5.8, -1.96, -0.03], ["Ir", 7.72, -0.06, -0.06], ["Ir", 9.6, 1.89, 0.03], ["Ir", 3.83, -5.75, 1.9], ["Ir", 5.76, -3.84, 1.9], ["Ir", 7.69, -1.93, 1.88], ["Ir", 9.59, 0.01, 1.9], ["Ir", 11.51, 1.92, 1.91], ["Ir", 3.85, -7.68, 3.84], ["Ir", 5.78, -5.78, 3.82], ["Ir", 7.68, -3.86, 3.82], ["Ir", 9.59, -1.93, 3.83], ["Ir", 11.52, -0.06, 3.85], ["Ir", 5.77, -7.72, 5.75], ["Ir", 7.69, -5.74, 5.75], ["Ir", 9.61, -3.87, 5.75], ["Ir", 11.5, -1.96, 5.73], ["Ir", 5.73, -9.59, 7.68], ["Ir", 7.66, -7.66, 7.68], ["Ir", 9.6, -5.76, 7.65], ["Ir", 1.94, -1.93, 0.0], ["Ir", 3.84, 0.0, 0.02], ["Ir", 5.74, 1.94, -0.02], ["Ir", 1.91, -3.84, 1.95], ["Ir", 3.82, -1.92, 1.94], ["Ir", 5.74, 0.02, 1.92], ["Ir", 3.82, -3.82, 3.86], ["Ir", 3.86, -5.76, 5.75], ["Ir", 3.84, -7.68, 7.67], ["Ir", 7.67, -17.29, -1.92]]}, "run_times": ["relaxations with the learned potential PET-MAD, and not DFT, 4 runs (208 atoms): 29 to 35 s each on 4 vCPUs (AMD EPYC).", "PBEsol relaxation, in VASP, 4 runs (208 atoms): 1,807 to 4,275 s each on 32 vCPUs (AMD EPYC, Intel Xeon).", "r²SCAN single point with optical matrix elements, in VASP, 6 runs (208 atoms): 3,081 to 7,639 s each on 32 vCPUs (AMD EPYC, Intel Xeon).", "PBEsol single point with optical matrix elements, in VASP, 6 runs (208 atoms): 2,370 to 7,291 s each on 32 vCPUs (AMD EPYC, Intel Xeon).", "LDA single point with optical matrix elements, in VASP, 6 runs (208 atoms): 1,721 to 4,983 s each on 32 vCPUs (AMD EPYC, Intel Xeon)."]}